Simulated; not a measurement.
{"series": "one dangling bond's passivants (at H126, a dangling bond on Si, backed by three Si) in a stack of HfSiO₄ on Si(001), by the passivant", "what_changes": "the passivant", "about": "These values are gathered from the members' own records, and the series may have further members that aren't given here. A pair of members is compared in the methods that have both. The methods disagree on it if two put it in opposite orders, each by more than any stated margin, and it's otherwise too close to tell if one is within that margin. Signs are counted likewise. A percentage is null where the mean size is within the margin. Agreement between methods doesn't show that they're right.", "quantities": [{"quantity": "the energy that passivation takes up, in eV, with atoms exchanged with their elements and the Fermi level at mid-gap in Si", "methods_and_checks": ["Plane-wave PAW DFT, with waves that fade out about a cutoff of 510 eV and end at 561, the one k-point (¼, ¼, ¼) and 0.01 eV of Gaussian smearing. The meta-GGA r²SCAN and the screened hybrid HSE06 each relaxed all the atoms, at a fixed lattice. The learned potential PET-MAD proposed the forms. Each defect is in its lowest held charge, and a group such as OH is whole unless a note says otherwise. A layer's band edges are calculated apart, in the same functional on a k-mesh, and lined up by the potential at its inner atoms. They are the bulk material's, and lack a thin layer's confinement, though a monolayer's are those of the lone sheet. A crystal's have r²SCAN's shift from spin–orbit coupling, which nothing else has, and a glass's lie in the tails of its bands. Against 10 measured activation energies of H₂'s reaction with dangling bonds and of the H's loss, with zero-point terms, HSE06 was 0.35 eV off on average (16% of their size). That missed our marks, but beat predicting no change between like cases. The others' mean misses were: HISS 0.36 eV (17%), r²SCAN 0.39 eV (18%). At the Si and Ge of a channel, its barriers counted from H₂ in the gas were on average 0.33 eV too low (21%), and its energies to free an H atom 0.48 eV too high (18%). Some of the measured barriers count from H₂ dissolved in the oxide, which could move that first error by 0.1 eV (6%) either way. Those are all in Si, SiGe, SiC or SiO₂, and no other material's, passivant's or step's energy was checked. r²SCAN's anharmonic X–H stretches were on average 2.6% from 12 measured ones, some of them on free surfaces. That failed our check, as it did no better between like cases than predicting no change. Against 10 measured levels of dangling bonds at Si and SiC under SiO₂, HSE06 was 0.58 eV off on average (28% of the gap). That failed our check, as it did no better between like cases than predicting no change. On Si its +1/0 levels were on average 0.31 eV too low (28%), and its 0/−1 levels 0.13 eV too high (12%). On SiC those of a C adatom over a second-layer C, which may not be the measured centre, were 2.01 eV too high (62%). Against 46 measured levels of main-group defects in bulk crystals, placed in the middle of such stacks' channels, HSE06 gave a value for 43, and was 0.13 eV off on average (7% of the gap). That missed our marks, but beat predicting no change between like cases. Against 24 measured levels of transition metals placed likewise, HSE06 was 0.18 eV off on average (13% of the gap). That passed our check. Against 9 measured levels in insulators, which are less surely assigned, HSE06 gave a value for 7, and was 0.54 eV off on average (8% of the insulator's calculated gap), mostly too low. That missed our marks, but beat predicting no change between like cases. Against 36 measured valence offsets at insulators, HSE06 was 0.73 eV off on average (36% of their size), mostly too low. That missed our marks, but beat predicting no change between like cases. HSE06's isotropic hyperfine couplings were a median of 22% from 9 measured ones. That missed our marks, but beat predicting no change between like cases."], "members": [{"member": "B in place of the Si", "HSE06": 0.45, "HISS": 0.53, "r²SCAN": 0.44}, {"member": "Cl", "note": "The stack was built round an H atom at this site, so a larger passivant may have less room than one that was there as the insulator grew.", "HSE06": -2.51, "HISS": -2.65, "r²SCAN": -2.66}, {"member": "F", "note": "The stack was built round an H atom at this site, so a larger passivant may have less room than one that was there as the insulator grew.", "HSE06": -4.88, "HISS": -5.11, "r²SCAN": -4.93}, {"member": "H", "HSE06": -1.19, "HISS": -1.25, "r²SCAN": -1.13}, {"member": "O", "note": "At mid-gap HSE06 has the charge 0 when bare, and −1 with the passivant. The stack was built round an H atom at this site, so a larger passivant may have less room than one that was there as the insulator grew. In HSE06 the passivant isn't only a cap, as it also bonds to other atoms: in charge +1, Si3; in charge −1, Si140. Such a charge's energies aren't those of one bond. With the passivant: In HSE06's charge +1 and 0 every held start rebonded, so that the defect left the site at which it was made, or spread into the glass. A level to a charge that stayed includes that rearrangement, which needn't be undone when the carrier returns. With the passivant: In HSE06 these atoms have left their sites in the clean stack, by up to 1.5 Å: in charge −1, Si140. The energies and levels of such a charge include that rearrangement. With the passivant: In HSE06's charge +1 the defect's rebonding has left Si5 short of a bond, about 4 Å away and 0.5 Å into the Si from interface 2, the lower (001) face of Si under HfSiO₄. A carrier on such an atom counts as staying at the defect, but the place given and the model of the images don't follow it there. ", "HSE06": -2.76, "HISS": -2.82, "r²SCAN": -3.04}, {"member": "OH", "note": "The stack was built round an H atom at this site, so a larger passivant may have less room than one that was there as the insulator grew.", "HSE06": -4.32, "HISS": -4.56, "r²SCAN": -4.35}, {"member": "P in place of the Si", "HSE06": -1.43, "HISS": -1.45, "r²SCAN": -1.38}, {"member": "SH", "note": "The stack was built round an H atom at this site, so a larger passivant may have less room than one that was there as the insulator grew.", "HSE06": -1.56, "HISS": -1.71, "r²SCAN": -1.61}], "agreement": {"margin": 0.05, "all methods": {"on_each_member's_sign": {"agree": 8, "disagree": 0}, "on_each_pair's_order": {"agree": 28, "disagree": 0}}, "HISS against HSE06": {"on_each_member's_sign": {"agree": 8, "disagree": 0}, "on_each_pair's_order": {"agree": 28, "disagree": 0}, "mean_difference": -0.102, "mean_absolute_difference_as_percent_of_the_mean_size": 5.1, "mean_absolute_difference_in_changes_between_members_as_percent_of_their_mean_size": 6.3}, "r²SCAN against HSE06": {"on_each_member's_sign": {"agree": 8, "disagree": 0}, "on_each_pair's_order": {"agree": 28, "disagree": 0}, "mean_difference": -0.0575, "mean_absolute_difference_as_percent_of_the_mean_size": 3.6, "mean_absolute_difference_in_changes_between_members_as_percent_of_their_mean_size": 6.1}}}, {"quantity": "the level 0/−1 with the passivant, in eV over the valence edge of Si", "methods_and_checks": ["Plane-wave PAW DFT, with waves that fade out about a cutoff of 510 eV and end at 561, the one k-point (¼, ¼, ¼) and 0.01 eV of Gaussian smearing. The meta-GGA r²SCAN and the screened hybrid HSE06 each relaxed all the atoms, at a fixed lattice. The learned potential PET-MAD proposed the forms. Each defect is in its lowest held charge, and a group such as OH is whole unless a note says otherwise. A layer's band edges are calculated apart, in the same functional on a k-mesh, and lined up by the potential at its inner atoms. They are the bulk material's, and lack a thin layer's confinement, though a monolayer's are those of the lone sheet. A crystal's have r²SCAN's shift from spin–orbit coupling, which nothing else has, and a glass's lie in the tails of its bands. Against 10 measured activation energies of H₂'s reaction with dangling bonds and of the H's loss, with zero-point terms, HSE06 was 0.35 eV off on average (16% of their size). That missed our marks, but beat predicting no change between like cases. The others' mean misses were: HISS 0.36 eV (17%), r²SCAN 0.39 eV (18%). At the Si and Ge of a channel, its barriers counted from H₂ in the gas were on average 0.33 eV too low (21%), and its energies to free an H atom 0.48 eV too high (18%). Some of the measured barriers count from H₂ dissolved in the oxide, which could move that first error by 0.1 eV (6%) either way. Those are all in Si, SiGe, SiC or SiO₂, and no other material's, passivant's or step's energy was checked. r²SCAN's anharmonic X–H stretches were on average 2.6% from 12 measured ones, some of them on free surfaces. That failed our check, as it did no better between like cases than predicting no change. Against 10 measured levels of dangling bonds at Si and SiC under SiO₂, HSE06 was 0.58 eV off on average (28% of the gap). That failed our check, as it did no better between like cases than predicting no change. On Si its +1/0 levels were on average 0.31 eV too low (28%), and its 0/−1 levels 0.13 eV too high (12%). On SiC those of a C adatom over a second-layer C, which may not be the measured centre, were 2.01 eV too high (62%). Against 46 measured levels of main-group defects in bulk crystals, placed in the middle of such stacks' channels, HSE06 gave a value for 43, and was 0.13 eV off on average (7% of the gap). That missed our marks, but beat predicting no change between like cases. Against 24 measured levels of transition metals placed likewise, HSE06 was 0.18 eV off on average (13% of the gap). That passed our check. Against 9 measured levels in insulators, which are less surely assigned, HSE06 gave a value for 7, and was 0.54 eV off on average (8% of the insulator's calculated gap), mostly too low. That missed our marks, but beat predicting no change between like cases. Against 36 measured valence offsets at insulators, HSE06 was 0.73 eV off on average (36% of their size), mostly too low. That missed our marks, but beat predicting no change between like cases. HSE06's isotropic hyperfine couplings were a median of 22% from 9 measured ones. That missed our marks, but beat predicting no change between like cases."], "members": [{"member": "B in place of the Si", "HSE06": 1.04, "HISS": 1.31, "TASK": 0.85, "r²SCAN": 0.72}, {"member": "O", "note": "In HSE06 these two charges are never the lowest together. The stack was built round an H atom at this site, so a larger passivant may have less room than one that was there as the insulator grew. In HSE06 the passivant isn't only a cap, as it also bonds to other atoms: in charge +1, Si3; in charge −1, Si140. Such a charge's energies aren't those of one bond. With the passivant: In HSE06's charge +1 and 0 every held start rebonded, so that the defect left the site at which it was made, or spread into the glass. A level to a charge that stayed includes that rearrangement, which needn't be undone when the carrier returns. With the passivant: In HSE06 these atoms have left their sites in the clean stack, by up to 1.5 Å: in charge −1, Si140. The energies and levels of such a charge include that rearrangement. With the passivant: In HSE06's charge +1 the defect's rebonding has left Si5 short of a bond, about 4 Å away and 0.5 Å into the Si from interface 2, the lower (001) face of Si under HfSiO₄. A carrier on such an atom counts as staying at the defect, but the place given and the model of the images don't follow it there. ", "HSE06": -0.37, "r²SCAN": -0.55}]}, {"quantity": "the binding energy against the free atoms or radicals, in eV, with the Fermi level at mid-gap in Si", "methods_and_checks": ["Plane-wave PAW DFT, with waves that fade out about a cutoff of 510 eV and end at 561, the one k-point (¼, ¼, ¼) and 0.01 eV of Gaussian smearing. The meta-GGA r²SCAN and the screened hybrid HSE06 each relaxed all the atoms, at a fixed lattice. The learned potential PET-MAD proposed the forms. Each defect is in its lowest held charge, and a group such as OH is whole unless a note says otherwise. A layer's band edges are calculated apart, in the same functional on a k-mesh, and lined up by the potential at its inner atoms. They are the bulk material's, and lack a thin layer's confinement, though a monolayer's are those of the lone sheet. A crystal's have r²SCAN's shift from spin–orbit coupling, which nothing else has, and a glass's lie in the tails of its bands. Against 10 measured activation energies of H₂'s reaction with dangling bonds and of the H's loss, with zero-point terms, HSE06 was 0.35 eV off on average (16% of their size). That missed our marks, but beat predicting no change between like cases. The others' mean misses were: HISS 0.36 eV (17%), r²SCAN 0.39 eV (18%). At the Si and Ge of a channel, its barriers counted from H₂ in the gas were on average 0.33 eV too low (21%), and its energies to free an H atom 0.48 eV too high (18%). Some of the measured barriers count from H₂ dissolved in the oxide, which could move that first error by 0.1 eV (6%) either way. Those are all in Si, SiGe, SiC or SiO₂, and no other material's, passivant's or step's energy was checked. r²SCAN's anharmonic X–H stretches were on average 2.6% from 12 measured ones, some of them on free surfaces. That failed our check, as it did no better between like cases than predicting no change. Against 10 measured levels of dangling bonds at Si and SiC under SiO₂, HSE06 was 0.58 eV off on average (28% of the gap). That failed our check, as it did no better between like cases than predicting no change. On Si its +1/0 levels were on average 0.31 eV too low (28%), and its 0/−1 levels 0.13 eV too high (12%). On SiC those of a C adatom over a second-layer C, which may not be the measured centre, were 2.01 eV too high (62%). Against 46 measured levels of main-group defects in bulk crystals, placed in the middle of such stacks' channels, HSE06 gave a value for 43, and was 0.13 eV off on average (7% of the gap). That missed our marks, but beat predicting no change between like cases. Against 24 measured levels of transition metals placed likewise, HSE06 was 0.18 eV off on average (13% of the gap). That passed our check. Against 9 measured levels in insulators, which are less surely assigned, HSE06 gave a value for 7, and was 0.54 eV off on average (8% of the insulator's calculated gap), mostly too low. That missed our marks, but beat predicting no change between like cases. Against 36 measured valence offsets at insulators, HSE06 was 0.73 eV off on average (36% of their size), mostly too low. That missed our marks, but beat predicting no change between like cases. HSE06's isotropic hyperfine couplings were a median of 22% from 9 measured ones. That missed our marks, but beat predicting no change between like cases."], "members": [{"member": "Cl", "note": "The stack was built round an H atom at this site, so a larger passivant may have less room than one that was there as the insulator grew.", "HSE06": 3.82, "HISS": 3.85, "r²SCAN": 3.96}, {"member": "F", "note": "The stack was built round an H atom at this site, so a larger passivant may have less room than one that was there as the insulator grew.", "HSE06": 5.65, "HISS": 5.76, "r²SCAN": 5.79}, {"member": "H", "HSE06": 3.45, "HISS": 3.51, "r²SCAN": 3.47}, {"member": "O", "note": "At mid-gap HSE06 has the charge 0 when bare, and −1 with the passivant. The stack was built round an H atom at this site, so a larger passivant may have less room than one that was there as the insulator grew. In HSE06 the passivant isn't only a cap, as it also bonds to other atoms: in charge +1, Si3; in charge −1, Si140. Such a charge's energies aren't those of one bond. With the passivant: In HSE06's charge +1 and 0 every held start rebonded, so that the defect left the site at which it was made, or spread into the glass. A level to a charge that stayed includes that rearrangement, which needn't be undone when the carrier returns. With the passivant: In HSE06 these atoms have left their sites in the clean stack, by up to 1.5 Å: in charge −1, Si140. The energies and levels of such a charge include that rearrangement. With the passivant: In HSE06's charge +1 the defect's rebonding has left Si5 short of a bond, about 4 Å away and 0.5 Å into the Si from interface 2, the lower (001) face of Si under HfSiO₄. A carrier on such an atom counts as staying at the defect, but the place given and the model of the images don't follow it there. ", "HSE06": 5.48, "HISS": 5.36, "r²SCAN": 5.86}, {"member": "OH", "note": "The stack was built round an H atom at this site, so a larger passivant may have less room than one that was there as the insulator grew.", "HSE06": 4.71, "HISS": 4.79, "r²SCAN": 4.8}, {"member": "SH", "note": "The stack was built round an H atom at this site, so a larger passivant may have less room than one that was there as the insulator grew.", "HSE06": 2.9, "HISS": 2.95, "r²SCAN": 3.05}], "agreement": {"margin": 0.05, "all methods": {"on_each_member's_sign": {"agree": 6, "disagree": 0}, "on_each_pair's_order": {"agree": 14, "disagree": 1}}, "HISS against HSE06": {"on_each_member's_sign": {"agree": 6, "disagree": 0}, "on_each_pair's_order": {"agree": 15, "disagree": 0}, "mean_difference": 0.035, "mean_absolute_difference_as_percent_of_the_mean_size": 1.7, "mean_absolute_difference_in_changes_between_members_as_percent_of_their_mean_size": 6.3}, "r²SCAN against HSE06": {"on_each_member's_sign": {"agree": 6, "disagree": 0}, "on_each_pair's_order": {"agree": 14, "disagree": 1}, "mean_difference": 0.153, "mean_absolute_difference_as_percent_of_the_mean_size": 3.5, "mean_absolute_difference_in_changes_between_members_as_percent_of_their_mean_size": 9.6}}}]}